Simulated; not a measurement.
{"material": "amorphous Si₄O₅N₂", "defect": "Hf in place of Si", "method": "These results are calculated by density functional theory, in the hybrid HSE06 unless a key names another functional. The film is modelled by 6 periodic cells, with no surface, which were chosen from 32 for a low energy, a wide gap and few dangling bonds. First learned NEP potentials quenched them from the melt at about 4 K/ps and a chosen density, with springs against gas molecules, and the learned PET-MAD-S 1.6 annealed those. r²SCAN then aged each by keeping whichever of over 100 local disturbances lowered it, and r²SCAN+rVV10 relaxed it to zero stress. Plain r²SCAN then relaxed its atoms once more. Each site is a random Si atom of a cell. The film only relaxes about the defect, and isn't melted or annealed with it, so an impurity that was there during growth may be bonded otherwise. Our plane-wave PAW DFT code relaxed each charge at fixed volume and spin, first in r²SCAN (500 eV) from distorted starts and from the neighbouring charges' structures, and then in HSE06 (450 eV) from the best of those, at the k-point (¼, ¼, ¼), with Γ too for the band edges. Spin–orbit coupling and zero-point motion are left out. Charged cells have Kumagai and Oba's correction, and vertical levels that of Gake et al., both in our own code, with the film's dielectric constants from perturbation theory in r²SCAN, at Γ in one to three of its cells.", "known_error": "In our tests, mostly on vacancies, H and main-group guests in oxides and nitrides, a site's thermodynamic level in HSE06 moved by 0.05 eV in VASP at the same structures (root mean square), by 0.2 in a cell four times as large, and by 0.2 with 60% more starts, which moved a mean of six sites by 0.1. Most hardly moved, and a few by 1 eV or more. Those starts moved HSE06's vertical levels by 0.4 eV, and formation energies in both HSE06 and r²SCAN by 0.2, apart from two sites in Si₃N₄. Where we compared them, HSE06's gaps of such cells lay from about 1.5 eV under measured ones (SiO₂ and AlN) to about 1 over (Nb₂O₅), so whether a level near an edge is in a real film's gap isn't settled.", "check_against_measurements": "We found no measured level of an identified defect in an amorphous nitride. In HSE06, eleven vertical levels in amorphous oxides were 0.9 eV from measured absorption, photoemission and detrapping energies (root mean square), which misses our bar of 0.6, though an absorption also has the attraction that these leave out. The error in a change was 1.2 eV, against 2.1 for predicting none. HSE06's thermodynamic levels in two silicate glasses failed against redox potentials in melts: under 80% of pairs were in order, and changes were worse than predicting none. A melt compensates each charge and these cells don't, and the errors follow the defect's charge, by about 1 eV for each unit.", "warnings": ["Some of these results are doubtful; see the notes after them."], "definitions": "A level is the Fermi level at which two relaxed charges are equal in energy, whatever barrier lies between them. A vertical level keeps the atoms of its first charge, and has no attraction between electron and hole. Each method's edges are its own highest filled and lowest empty levels of the same cell with nothing added. They can be tail states, and they and the film's own traps can lie on the miscoordinated atoms that a fast quench leaves. U is the level at which a charge gains an electron less that at which it loses one. It is given only at sites where every carrier is on or beside the defect, and the spin on the Hf changes in both steps with no bond between anions made or broken, so its mean needn't be the difference of the mean levels. A carrier counts as spread if under about half of it lies in a sphere of 15 atoms' volume. So small a cell can't hold a shallow, hydrogen-like state. A state with no unpaired electron is spin-restricted. Each method has its own state of each charge, which is the lowest that it found, except that one with a spread carrier has to be 0.7 eV lower to count, and one with a carrier trapped elsewhere 0.5 eV. Charges that weren't tried can be lower, as the film itself can trap further carriers. A bond is any contact within 0.45 Å of the covalent radii's sum that no third atom bridges at over 80°. Formation energies have the Fermi level at the method's own valence edge, and exchange atoms with hcp Hf and Si. They leave out what the glass itself gained, where undoing the defect shows a gain. If the Hf held all the change, its formal valence would be the charge plus 4. An atom's spin or share is that in its Voronoi cell.", "charges_tried": ["+1", "0", "−1"], "site": "5 of 6", "place_angstrom": [1.98, 7.77, 0.42], "bonds_of_the_Si_that_was_there_in_r2scan": "O at 1.61, O at 1.65, N at 1.71, N at 1.74 Å", "the_host_cells_atoms_by_number_of_bonds_in_r2scan": {"N": {"2": 1, "3": 19}, "O": {"2": 49, "3": 1}, "Si": {"4": 40}}, "structure_before_relaxing_made_from_the_r2scan_host": {"lattice_angstrom": [[11.436, -0.091, 0.064], [-0.092, 11.406, 0.148], [0.065, 0.148, 11.152]], "positions_angstrom": {"N1": [10.45, 8.49, 7.92], "N2": [9.74, 11.21, 1.17], "N3": [2.96, 6.52, 1.05], "N4": [5.6, 7.33, 1.32], "N5": [2.16, 5.39, 9.82], "N6": [3.51, 3.82, 0.92], "N7": [4.33, 5.38, 3.16], "N8": [11.22, 1.05, 9.98], "N9": [2.45, 9.31, 1.1], "N10": [0.33, 5.61, 5.06], "N11": [7.03, 7.51, 9.93], "N12": [4.31, 1.19, 1.29], "N13": [8.2, 6.93, 7.5], "N14": [7.2, 0.73, 1.1], "N15": [5.28, 9.98, 1.99], "N16": [6.26, 11.31, 6.02], "N17": [2.19, 2.65, 9.19], "N18": [9.1, 6.66, 4.91], "N19": [1.09, 6.95, 7.54], "N20": [9.8, 6.37, 9.81], "O21": [4.19, 5.6, 5.84], "O22": [6.23, 3.07, 0.58], "O23": [2.22, 8.06, 9.94], "O24": [4.86, 5.73, 10.52], "O25": [0.94, 4.33, 7.57], "O26": [7.29, 8.11, 3.23], "O27": [6.69, 2.39, 7.07], "O28": [11.41, 8.08, 5.4], "O29": [8.11, 5.45, 2.86], "O30": [5.93, 6.0, 7.82], "O31": [3.61, 6.83, 8.09], "O32": [10.62, 11.05, 7.28], "O33": [7.74, 1.95, 4.75], "O34": [1.38, 9.65, 6.94], "O35": [5.77, 0.77, 3.4], "O36": [5.89, 3.79, 4.95], "O37": [8.21, 4.31, 6.11], "O38": [3.22, 10.98, 3.24], "O39": [0.96, 0.05, 1.4], "O40": [11.27, 3.72, 9.96], "O41": [10.38, 4.05, 3.48], "O42": [2.35, 0.18, 10.29], "O43": [8.47, 3.08, 1.95], "O44": [10.83, 7.11, 2.96], "O45": [11.01, 2.24, 1.1], "O46": [3.73, 8.16, 3.11], "O47": [1.71, 4.38, 3.02], "O48": [0.44, 7.33, 0.61], "O49": [10.23, 5.76, 7.17], "O50": [0.22, 10.03, 10.8], "O51": [4.71, 2.51, 9.94], "O52": [1.6, 0.58, 7.84], "O53": [6.08, 8.7, 7.55], "O54": [3.87, 2.71, 3.37], "O55": [4.31, 1.54, 7.54], "O56": [10.2, 5.16, 1.26], "O57": [7.99, 11.05, 3.52], "O58": [0.58, 2.87, 4.9], "O59": [8.27, 10.01, 7.29], "O60": [7.67, 9.54, 1.24], "O61": [1.11, 0.33, 5.26], "O62": [4.05, 4.14, 7.96], "O63": [9.16, 7.47, 0.86], "O64": [9.38, 10.39, 9.61], "O65": [6.46, 6.28, 4.73], "O66": [7.49, 5.68, 11.44], "O67": [6.15, 11.28, 8.44], "O68": [10.83, 0.9, 3.4], "O69": [8.9, 2.52, 10.7], "O70": [1.83, 1.58, 3.05], "Si71": [0.71, 1.43, 4.19], "Si72": [5.82, 1.01, 7.18], "Si73": [3.29, 4.06, 2.65], "Si74": [7.16, 3.13, 5.7], "Si75": [6.14, 6.56, 11.08], "Si76": [6.46, 8.71, 1.93], "Si77": [10.53, 6.76, 1.38], "Si78": [0.43, 4.24, 4.03], "Si79": [8.2, 10.95, 1.85], "Si80": [5.21, 5.24, 4.64], "Si81": [10.77, 6.86, 4.54], "Si82": [9.67, 10.0, 8.05], "Si83": [0.43, 5.59, 6.76], "Si84": [7.76, 6.69, 3.84], "Si85": [3.83, 2.69, 8.61], "Si86": [10.4, 10.98, 10.72], "Si87": [9.7, 7.01, 8.34], "Si88": [2.21, 6.85, 8.86], "Si89": [10.54, 2.49, 10.7], "Si90": [0.77, 11.15, 6.87], "Si91": [4.67, 2.62, 0.38], "Si92": [5.69, 0.29, 1.81], "Si93": [3.62, 9.64, 2.38], "Si94": [8.71, 5.83, 6.33], "Si95": [0.4, 8.38, 6.9], "Si96": [3.38, 1.22, 2.77], "Si97": [1.27, 4.06, 9.17], "Si98": [7.68, 2.35, 0.74], "Si99": [6.68, 10.19, 7.3], "Si100": [4.44, 5.62, 7.44], "Si101": [7.05, 0.5, 4.37], "Si102": [8.53, 6.79, 10.74], "Si103": [6.75, 7.35, 8.24], "Si104": [4.18, 6.84, 2.22], "Si105": [1.48, 10.52, 0.4], "Si106": [1.43, 1.13, 9.33], "Si107": [9.27, 4.42, 2.36], "Si108": [3.35, 5.38, 11.11], "Si109": [11.04, 0.76, 1.8], "Hf110": [1.98, 7.77, 0.42]}}, "gap_in_hse06_ev": 5.08, "gap_in_r2scan_ev": 4.14, "levels": [{"charges": "+1/0", "above_valence_edge_in_hse06_ev": 0.22, "below_conduction_edge_in_hse06_ev": 4.86, "above_valence_edge_in_r2scan_ev": -0.35, "notes_on_hse06": ["Here a carrier lies mainly on the film's atoms beyond the defect's first neighbours at charge +1, in a trap that the film has anyway or that the defect made."]}, {"charges": "0/−1", "above_valence_edge_in_hse06_ev": 4.96, "below_conduction_edge_in_hse06_ev": 0.12, "above_valence_edge_in_r2scan_ev": 4.23}], "vertical_levels": [{"from_charge": "−1", "to_charge": "0", "above_valence_edge_in_hse06_ev": 3.25, "below_conduction_edge_in_hse06_ev": 1.83}], "states_in_hse06": [{"charge": "+1", "unpaired_electrons": 1, "carriers": "some trapped elsewhere in the film", "lowest_of_the_charges_tried_at_fermi_levels": "below 0.22 eV", "formation_energy_in_r2scan_ev": -0.48, "correction_included_in_hse06_ev": 0.61, "bonds_of_the_added_Hf": "O at 1.91, O at 1.93, N at 2.05, N at 2.09, O at 2.38 Å", "atoms_with_most_spin": [{"atom": "N20", "spin": 0.8, "from_the_added_atom_angstrom": 4.5, "bonds": "Si at 1.67, Si at 1.70 Å"}, {"atom": "N13", "spin": 0.1, "from_the_added_atom_angstrom": 6.6, "bonds": "Si at 1.69, Si at 1.70, Si at 1.70 Å"}], "unpaired_electrons_tried_in_either_method": [1], "starts": {"HSE06": 3, "r²SCAN": 8}, "largest_force_ev_per_angstrom": 0.025, "relaxed_positions_of_atoms_that_moved_over_0.15_angstrom": {"N2": [9.81, 11.2, 1.32], "N9": [2.62, 9.63, 1.34], "N15": [5.38, 10.04, 2.17], "N19": [1.1, 6.95, 7.37], "N20": [9.57, 6.27, 9.7], "O21": [4.21, 5.32, 5.79], "O23": [2.27, 8.18, 9.54], "O24": [4.73, 5.82, 10.44], "O28": [11.28, 8.13, 5.33], "O31": [3.63, 6.73, 7.88], "O32": [10.65, 11.06, 7.46], "O33": [7.9, 1.89, 4.84], "O34": [1.35, 9.66, 6.78], "O35": [5.88, 0.89, 3.47], "O36": [6.04, 3.74, 4.8], "O38": [3.42, 11.07, 3.55], "O39": [1.0, 0.34, 1.56], "O42": [2.47, 0.48, 10.52], "O44": [10.7, 7.1, 2.86], "O45": [10.91, 2.33, 1.18], "O48": [0.1, 7.14, 0.34], "O50": [0.51, 10.12, 11.1], "O51": [4.6, 2.37, 9.97], "O52": [1.68, 0.26, 8.14], "O56": [9.97, 5.1, 1.18], "O58": [0.57, 3.03, 4.94], "O59": [8.29, 9.99, 7.58], "O61": [1.09, 0.58, 5.56], "O63": [9.0, 7.43, 0.73], "O64": [9.62, 10.23, 9.84], "O66": [7.3, 5.68, 11.39], "O68": [10.88, 1.03, 3.54], "O70": [1.97, 1.57, 3.34], "Si71": [0.75, 1.54, 4.36], "Si75": [5.98, 6.63, 11.05], "Si77": [10.32, 6.68, 1.33], "Si82": [9.74, 9.99, 8.23], "Si86": [10.57, 10.96, 10.92], "Si88": [2.25, 6.84, 8.66], "Si90": [0.79, 11.15, 7.03], "Si93": [3.75, 9.74, 2.62], "Si96": [3.51, 1.28, 2.97], "Si100": [4.48, 5.49, 7.36], "Si102": [8.3, 6.77, 10.7], "Si105": [1.7, 10.84, 0.69], "Si109": [11.0, 0.9, 1.94], "Hf110": [1.79, 8.04, 0.27]}}, {"charge": "0", "unpaired_electrons": 0, "lowest_of_the_charges_tried_at_fermi_levels": "above 0.22 eV and below 4.96 eV", "formation_energy_in_r2scan_ev": -0.83, "bonds_of_the_added_Hf": "O at 1.89, O at 1.93, N at 2.05, N at 2.10, O at 2.39 Å", "unpaired_electrons_tried_in_either_method": [0], "starts": {"HSE06": 1, "r²SCAN": 7}, "largest_force_ev_per_angstrom": 0.028, "relaxed_positions_of_atoms_that_moved_over_0.15_angstrom": {"N2": [9.84, 11.21, 1.33], "N8": [11.28, 1.05, 10.12], "N9": [2.64, 9.64, 1.33], "N15": [5.41, 10.02, 2.14], "N19": [1.1, 6.95, 7.37], "O21": [4.19, 5.37, 5.79], "O23": [2.24, 8.19, 9.54], "O28": [11.28, 8.12, 5.33], "O31": [3.63, 6.76, 7.91], "O32": [10.64, 11.06, 7.5], "O33": [7.87, 1.92, 4.85], "O35": [5.88, 0.88, 3.46], "O36": [6.0, 3.75, 4.84], "O38": [3.46, 11.04, 3.54], "O39": [1.03, 0.36, 1.57], "O42": [2.49, 0.5, 10.52], "O44": [10.69, 7.09, 2.88], "O45": [10.92, 2.34, 1.18], "O48": [0.1, 7.22, 0.43], "O50": [0.53, 10.14, 11.1], "O51": [4.61, 2.38, 9.96], "O52": [1.68, 0.26, 8.15], "O56": [10.02, 5.08, 1.23], "O58": [0.6, 3.02, 4.96], "O59": [8.28, 10.04, 7.62], "O61": [1.07, 0.56, 5.58], "O63": [8.91, 7.37, 0.84], "O64": [9.63, 10.23, 9.86], "O66": [7.32, 5.63, 11.35], "O68": [10.91, 1.03, 3.54], "O70": [2.01, 1.54, 3.39], "Si71": [0.77, 1.53, 4.38], "Si77": [10.28, 6.68, 1.33], "Si82": [9.73, 9.95, 8.25], "Si86": [10.59, 10.96, 10.92], "Si88": [2.23, 6.85, 8.66], "Si90": [0.77, 11.13, 7.06], "Si93": [3.78, 9.73, 2.6], "Si96": [3.54, 1.27, 2.98], "Si102": [8.38, 6.7, 10.66], "Si105": [1.72, 10.85, 0.69], "Si109": [11.03, 0.9, 1.94], "Hf110": [1.79, 8.04, 0.29]}}, {"charge": "−1", "unpaired_electrons": 1, "carriers": "on or beside the defect", "lowest_of_the_charges_tried_at_fermi_levels": "above 4.96 eV", "formation_energy_in_r2scan_ev": 3.4, "correction_included_in_hse06_ev": 0.07, "bonds_of_the_added_Hf": "O at 1.91, O at 2.00, N at 2.10, N at 2.14, O at 2.52 Å", "atoms_with_most_spin": [{"atom": "Hf110", "spin": 0.42}, {"atom": "Si108", "spin": 0.11, "from_the_added_atom_angstrom": 2.9, "bonds": "O at 1.65, N at 1.72, N at 1.79, N at 1.80 Å"}], "other_minima": [{"uncorrected_energy_over_this_in_hse06_ev": -0.32, "unpaired_electrons": 1, "carriers": "some trapped elsewhere in the film"}], "unpaired_electrons_tried_in_either_method": [1], "starts": {"HSE06": 2, "r²SCAN": 8}, "largest_force_ev_per_angstrom": 0.029, "relaxed_positions_of_atoms_that_moved_over_0.15_angstrom": {"N3": [2.92, 6.43, 1.23], "N9": [2.7, 9.6, 1.24], "N15": [5.41, 10.04, 2.15], "N17": [2.14, 2.65, 9.03], "N19": [1.13, 6.89, 7.31], "N20": [9.68, 6.3, 9.75], "O23": [1.87, 8.35, 9.33], "O32": [10.66, 11.04, 7.43], "O34": [1.35, 9.62, 6.72], "O35": [5.88, 0.9, 3.44], "O38": [3.42, 11.07, 3.47], "O39": [1.02, 0.24, 1.56], "O42": [2.46, 0.46, 10.5], "O44": [10.71, 7.05, 2.86], "O48": [0.19, 7.11, 0.41], "O50": [0.49, 10.1, 11.04], "O52": [1.69, 0.25, 8.09], "O56": [10.0, 5.06, 1.2], "O59": [8.3, 10.05, 7.54], "O61": [1.11, 0.53, 5.52], "O63": [8.99, 7.39, 0.82], "O64": [9.62, 10.22, 9.79], "O66": [7.35, 5.67, 11.37], "O70": [1.96, 1.56, 3.29], "Si71": [0.76, 1.5, 4.33], "Si77": [10.35, 6.66, 1.29], "Si82": [9.75, 9.94, 8.18], "Si86": [10.58, 10.93, 10.87], "Si88": [2.18, 6.91, 8.71], "Si93": [3.77, 9.73, 2.55], "Si96": [3.5, 1.29, 2.9], "Si105": [1.7, 10.76, 0.63], "Si108": [3.28, 5.52, 11.07], "Hf110": [1.9, 7.93, 0.16]}}], "notes_on_the_results": {"warnings": ["HSE06 often shares a hole between two O in silica, as at five of our six sites of Al there, where spin resonance finds it on one."]}}